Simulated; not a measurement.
{"material": "rutile TiO₂ with 2 Sc for Ti and 1 O vacancy in 8 formula units, in the lowest arrangement found, as a (101) film clamped to the lattice of MoO₂", "wanted": "its permittivity, soft modes and gap, as a capacitor's dielectric", "series": ["rutile TiO₂ with 2 M for Ti and 1 O vacancy in 8 formula units, in the lowest arrangement found, as a (101) film clamped to the lattice of MoO₂: M changes", "rutile TiO₂ with 2 Sc for Ti and 1 O vacancy in 8 formula units, in the lowest arrangement found, as a (hkl) film clamped to the lattice of MoO₂: the film's plane changes", "rutile TiO₂ with 2 Sc for Ti and 1 O vacancy in 8 formula units, in the lowest arrangement found, as a (101) film clamped to the lattice of an electrode: the electrode changes"], "method": "Plane-wave PAW DFT in VASP 6.6.1 (a patched build, r10), at 0 K and without spin, in a neutral periodic cell, Ti₆Sc₂O₁₅. It has a cutoff of 600 eV, mostly the GW potentials, a correction for Pulay stress, and 16 k-points, moved a quarter of a step off Γ. The learned potential PET-MAD relaxed all 16 distinct arrangements of the added and missing atoms, and the film keeps the stress-free cell's. It then searched for distortions from 33 shaken starts, and PBEsol relaxed its lowest minimum. The arrangements had two searches, of which the second and longer favoured symmetric ones, and replaced the first only if PBEsol put it 3 meV per formula unit lower. As the cell repeats, its added Sc atoms form endless sheets of sites under 4.7 Å apart. Each functional relaxed the atoms and the lattice itself, and went on downhill wherever a vibration at Γ was unstable, alone or with a strain, whose stiffness was taken from the learned potential. So only distortions with this cell's period were tried. The film is a bulk cell with no surfaces, which can stretch and shear out of its plane. Its strain is counted from the stress-free cell's lattice in the same functional, with the shear that its dopants' order gives it, and is positive in tension. The electrode gives only its lattice, which is relaxed in that functional without spin, in a cell that lets its Mo atoms pair. The misfit is between the two crystals' lattices, each averaged to its ideal phase's symmetry. Force constants are by central differences: along all 66 directions in PBEsol, and along the soft and polar ones (14 in r²SCAN+rVV10 and 12 in the LDA) in the others, with PBEsol's between the rest. Optical permittivities and Born charges are by perturbation theory, which VASP doesn't have for meta-GGAs. So each permittivity that is labelled r²SCAN+rVV10 has that functional's structure and forces, but PBEsol's optical part and Born charges on that structure. For fields of 1 MV/cm, the atoms are relaxed at fixed strain under the field's forces on their zero-field Born charges, with the symmetry that the field leaves. Gaps are on a finer mesh through Γ. A hybrid's is for the r²SCAN+rVV10 structure, as PBEsol's gap there plus the hybrid's change from it on a coarse mesh. The dielectric-dependent hybrid is PBE0 with its share of exact exchange set to 1 over PBEsol's mean optical permittivity there.", "definitions": "Permittivities are relative and at fixed strain, for one domain with classical ions at 0 K, and have no part from moving walls, hopping defects or carriers. a, b and c are the conventional axes of the ideal rutile structure, as this cell deforms them. Where it shears them, values along a, b and c are along the three perpendicular directions that lie nearest to them. A mean is a third of the trace. A numerical range is for every force constant being 0.1 eV/Å² stiffer or softer, and a permittivity is given as over a value where a direction that carries a dipole is too flat to resolve. The permittivity between two fields is the change in electric displacement over the change in field, each applied to the relaxed cell. An axis's soft mode is the lowest transverse vibration that gives at least a tenth of the ions' permittivity along it, or else the one that gives most. Where several give about a tenth, a slight change in the forces can change which that is. Even with no strain, a film's plane can split equal vibrations, and so their share. A negative frequency is an imaginary one. A polar distortion is one that allows a polarisation which the ions on their ideal sites wouldn't, and may be only a dopant's off-centring. Shifts are from the nearest ideal sites, less the anions' mean shift. Their polarisation has no part from the electrons, and includes that of the atoms that move around a dopant or vacancy, which isn't ferroelectricity. Space groups hold within 0.012 Å, and coordinations are Hoppe's effective ones. A cell's framework is the bonds of the cations on Ti's sites, up to 1.3 times each one's mean length. The cell counts as its phase while it keeps most of the ideal framework's bonds, gains few others, and keeps roughly its shape, so it may be tilted, distorted, or rebuilt around a dopant.", "known_errors": ["Against measurements, where the first method is judged by marks that were set beforehand. In these checks alone, a cell with any polar distortion counts as having a 1/ε of 0, since none of the measured crystals is ferroelectric.", "1/ε of rutile, anatase, SnO₂ and GeO₂ at room temperature, in r²SCAN+rVV10, PBEsol and the LDA: 7 values are off by a mean 27%, 31% and 21%, or with signs −23%, −31% and −19% (mark 20%). That misses.", "1/ε of rutile, titanates and BaZrO₃ under 50 K, in r²SCAN+rVV10, PBEsol and the LDA: 6 values are off by a mean 32%, 49% and 31%, or with signs −27%, −49% and −2.7% (mark 20%). That misses.", "1/ε between undoped oxides or their axes, in r²SCAN+rVV10, PBEsol and the LDA: 20 changes are off by 23%, 24% and 26% of their mean size (mark 50%); the sign is right in 20, 20 and 20 of 20 (mark 80%). That passes. Scored again afterwards, with each polar cell's own permittivity: 20 changes are off by 24%, 26% and 26% of their mean size; the sign is right in 20, 19 and 20 of 20.", "1/ε with doping or alloying, in rutile, perovskites and MgO, where Al in rutile has only a sign, in r²SCAN+rVV10, PBEsol and the LDA: 7 changes are off by 132%, 122% and 136% of their mean size (mark 50%); the sign is right in 8, 5 and 7 of 10 (mark 80%). That misses. Scored again afterwards, with each polar cell's own permittivity: 7 changes are off by 62%, 72% and 63% of their mean size; the sign is right in 8, 6 and 7 of 10.", "Anatase's soft mode under strain, with no measurement on strained rutile, in r²SCAN+rVV10, PBEsol and the LDA: 3 changes are off by 113%, 121% and 62% of their mean size (mark 50%); the sign is right in 3, 3 and 3 of 3 (mark 100%). That misses.", "SrTiO₃'s permittivity between ±1 MV/cm at room temperature, from a fit that is probably extrapolated, and which of two directions in rutile a field lowers more, in r²SCAN+rVV10, PBEsol and the LDA: 1 value is off by 39%, 54% and 17%, or with signs 39%, 54% and 17% (mark 30%); the sign is right in 1, 1 and 1 of 1 (mark 100%). That misses.", "Undoped oxides' soft modes at room temperature, in r²SCAN+rVV10, PBEsol and the LDA: 11 values are off by a mean 17%, 27% and 15%, or with signs −14%, −27% and −9% (mark 15%). That misses.", "Lattice constants from rutile to RuO₂, IrO₂ and SnO₂, in r²SCAN+rVV10, PBEsol and the LDA: 6 changes are off by 10%, 17% and 16% of their mean size (mark 20%); the sign is right in 6, 6 and 6 of 6 (mark 100%). That passes.", "Undoped oxides' lattice constants at room temperature, in r²SCAN+rVV10, PBEsol and the LDA: 12 values are off by a mean 0.2%, 0.3% and 1.2%, or with signs −0.2%, −0.3% and −1.2% (mark 0.5%). That passes.", "Undoped oxides' optical permittivity, which for the first method is PBEsol's on its structure, in r²SCAN+rVV10, PBEsol and the LDA: 7 values are off by a mean 15%, 16% and 15%, or with signs 15%, 16% and 15% (mark 10%). That misses.", "Undoped oxides' gaps, mostly optical ones, in HSE06, the dielectric-dependent hybrid, r²SCAN+rVV10, PBEsol and the LDA: 18 values are off by a mean 8%, 6%, 29%, 42% and 40%, or with signs −2.6%, 3.0%, −29%, −42% and −40% (mark 10%); 11 changes are off by 38%, 20%, 38%, 48% and 43% of their mean size (mark 50%); the sign is right in 10, 11, 10, 9 and 10 of 11 (mark 80%). That passes.", "Undoped rutile TiO₂ is much too soft here. Its permittivity in r²SCAN+rVV10 is about 270 along a and 440 along c, against a measured 90 and 167 at room temperature, and 115 and 251 at 4 K (Samara and Peercy). So it probably turns polar too readily with strain or dopants. In PBEsol even the stress-free crystal distorts, by its vibration at (½, ½, ¼), which the real one doesn't.", "A ferroelectric cell's permittivity is that of one frozen domain. So a dopant or strain that makes it more polar can lower it here, and yet raise it at room temperature, by bringing the Curie point nearer. No such permittivity has a check against measurements.", "A finer k-mesh moved a soft mode's force constant by up to 0.1 eV/Å² in rutile, anatase and SrTiO₃, which is about 3% of a permittivity of 100, and 30% of one of 1,000. Equivalent axes can differ by as much. Four cases were repeated whole on finer meshes, which moved their gaps by under 1%.", "In the first 63 repeats in Quantum ESPRESSO, with other potentials, PBEsol's 1/ε differed by a median 3%. Soft crystals differed more: KTaO₃'s permittivity was about 330 here and 2,500 there, and BaO's 109 and 75.", "A doped cell is one arrangement, and not an average over them. So the arrangement, and the cell's shape, can decide the sign of a change, and of a trend with the share.", "The learned potential slightly favours polar forms. Of the first 135 cells that were searched again from another seed, two ended lower, by 1 and 4 meV per formula unit. "], "doubts": ["Some of these results are doubtful; see the notes after them."], "static_permittivity_normal_to_the_film": {"r²SCAN+rVV10": 37.5, "PBEsol": 39.5, "LDA": 36.5}, "static_permittivity_along_a_b_c": {"r²SCAN+rVV10": [43.6, 47.6, 39.2], "PBEsol": [46.2, 49.7, 40.8], "LDA": [41.7, 45.8, 38.9]}, "mean_static_permittivity": {"r²SCAN+rVV10": 43.4, "PBEsol": 45.6, "LDA": 42.1}, "principal_static_permittivities": {"r²SCAN+rVV10": [17.3, 38.4, 74.6], "PBEsol": [18.1, 40.1, 78.5], "LDA": [18.0, 38.0, 70.4]}, "optical_permittivity_along_a_b_c": {"PBEsol on the r²SCAN+rVV10 structure": [5.49, 5.75, 6.4], "PBEsol": [5.46, 5.7, 6.38], "LDA": [5.55, 5.82, 6.49]}, "normal to the film": {"static_permittivity's_numerical_range": {"r²SCAN+rVV10": [37.0, 38.0], "PBEsol": [39.0, 40.1], "LDA": [36.0, 36.9]}, "permittivity_between_fields_of_±1_MV_per_cm": {"r²SCAN+rVV10": 37.4, "PBEsol": 39.4, "LDA": 36.3}, "polarisation_gained_in_each_field_uC_per_cm2": {"r²SCAN+rVV10": [3.25, 3.21], "PBEsol": [3.42, 3.37], "LDA": [3.14, 3.12]}, "energy_stored_in_each_field_J_per_cm3": {"r²SCAN+rVV10": [1.63, 1.59], "PBEsol": [1.71, 1.67], "LDA": [1.56, 1.55]}}, "soft_mode_along_a_b_c_per_cm": {"r²SCAN+rVV10": [201, 201, 259], "PBEsol": [192, 204, 251], "LDA": [200, 200, 266]}, "its_share_of_the_ions'_permittivity": {"r²SCAN+rVV10": [0.26, 0.16, 0.29], "PBEsol": [0.24, 0.49, 0.21], "LDA": [0.17, 0.11, 0.22]}, "the_cell's_lowest_and_highest_optical_vibration_per_cm": {"PBEsol": [97, 805]}, "gap_eV": {"r²SCAN+rVV10": 2.75, "PBEsol": 2.4, "LDA": 2.34, "HSE06": 3.99, "dielectric-dependent hybrid": 3.97}, "dielectric-dependent_hybrid's_share_of_exact_exchange": 0.17, "space_group": {"r²SCAN+rVV10": "P1, whose arrangement is itself polar", "PBEsol": "P1, whose arrangement is itself polar", "LDA": "P1, whose arrangement is itself polar"}, "a_b_c_A": {"r²SCAN+rVV10": [4.62, 4.851, 3.031], "PBEsol": [4.631, 4.849, 3.02], "LDA": [4.581, 4.817, 2.997]}, "angles_deg": {"r²SCAN+rVV10": [89.7, 91.5, 86.1], "PBEsol": [89.6, 91.3, 85.8], "LDA": [89.7, 91.8, 86.3]}, "volume_per_formula_unit_A3": {"r²SCAN+rVV10": 33.87, "PBEsol": 33.8, "LDA": 32.98}, "mean_polar_shift_of_Ti_along_a_b_c_A": {"r²SCAN+rVV10": [0.058, 0.069, 0.0], "PBEsol": [0.059, 0.071, 0.0], "LDA": [0.053, 0.064, 0.0]}, "polarisation_of_the_ions'_shifts_by_formal_charges_uC_per_cm2": {"r²SCAN+rVV10": 8.3, "PBEsol": 8.2, "LDA": 7.4}, "as_a_film": {"normal_along_a_b_c": [0.55, -0.02, 0.83], "electrode's_a_c_A": {"r²SCAN+rVV10": [4.848, 2.781], "PBEsol": [4.846, 2.773], "LDA": [4.814, 2.758]}, "strain_of_a_c_that_sets_the_plane_percent": {"r²SCAN+rVV10": [4.55, -8.97], "PBEsol": [4.28, -8.86], "LDA": [4.75, -8.77]}, "mean_stress_in_the_plane_GPa": {"r²SCAN+rVV10": 6.2, "PBEsol": 5.3, "LDA": 6.9}, "energy_over_the_stress-free_cell_meV_per_formula_unit": {"r²SCAN+rVV10": 38.5, "PBEsol": 30.5, "LDA": 43.5}}, "what_explains_them_in_r²SCAN+rVV10": {"by_element": {"Ti": {"mean_bond_A": 1.921, "shortest_bond_A": 1.752, "coordination": 5.1, "largest_shift_A": 0.44, "mean_PBEsol_born_charge_along_a_b_c_e": [5.06, 5.35, 6.13]}, "Sc": {"mean_bond_A": 2.117, "shortest_bond_A": 2.065, "coordination": 5.9, "largest_shift_A": 0.13, "mean_PBEsol_born_charge_along_a_b_c_e": [3.94, 4.17, 5.02]}, "O": {"largest_shift_A": 0.19, "mean_PBEsol_born_charge_along_a_b_c_e": [-2.55, -2.7, -3.12]}}, "framework's_bonds": {"ideal": 45, "lost": 0, "new": 0}, "cations_on_the_sites_beside_each_anion_vacancy": ["Ti Ti Ti"], "valence_edge": {"over_the_mean_potential_at_the_oxygen_cores_eV": 122.49, "elements'_shares": {"O": 0.98}}, "conduction_edge": {"over_the_mean_potential_at_the_oxygen_cores_eV": 125.24, "elements'_shares": {"Ti": 0.89, "O": 0.09}}}, "changes": {"from": "rutile TiO₂ with 2 Sc for Ti and 1 O vacancy in 8 formula units, in the lowest arrangement found, stress-free", "1000 over the mean static permittivity": {"r²SCAN+rVV10": -3.3, "PBEsol": -3.1, "LDA": -2.9, "methods_agree_on_the_sign": "yes"}, "the gap, in eV": {"r²SCAN+rVV10": 0.06, "PBEsol": 0.08, "LDA": 0.08, "HSE06": 0.06, "dielectric-dependent hybrid": 0.09, "methods_agree_on_the_sign": "yes"}}, "r²SCAN+rVV10_structure": {"cell_A": [[4.76, 5.024, 0.239], [4.461, -4.674, 0.239], [-4.134, -0.226, -6.282]], "fractional_positions": {"Ti": "0.3646 0.8961 0.7897; 0.0746 0.6054 0.2098; 0.8812 0.3639 0.7359; 0.2910 0.2537 0.4999; 0.6445 0.1309 0.2641; 0.8111 0.7455 0.5001", "Sc": "0.9792 0.9985 0.0000; 0.4808 0.5035 0.0014", "O": "0.3639 0.1641 0.7347; 0.3774 0.5742 0.7284; 0.0759 0.7435 0.5012; 0.1420 0.3401 0.2658; 0.1372 0.9287 0.2699; 0.1690 0.5025 0.9910; 0.8651 0.0594 0.7270; 0.8583 0.6680 0.7306; 0.5581 0.2453 0.5015; 0.9335 0.2566 0.4970; 0.6323 0.4397 0.2718; 0.3070 0.9972 0.0093; 0.6748 0.0088 0.0041; 0.6336 0.8326 0.2732; 0.7997 0.4920 0.9936"}}, "notes_on_the_results": {"doubts": ["Since the film keeps the shear of its dopants' order, lengths in its plane differ by up to 2.7% in r²SCAN+rVV10 from those of an unsheared film on that electrode, whose permittivity could differ by tens of percent."]}, "run_times": ["a search with the learned potential PET-MAD, 3 runs (12 to 23 atoms): 35 to 118 s each on 16 vCPUs (AMD EPYC, Intel Xeon).", "a search with the learned potential PET-MAD (23 atoms): 119 s on 32 vCPUs (AMD EPYC).", "PBEsol relaxation in VASP, 5 runs (12 to 23 atoms): 153 to 350 s each on 16 vCPUs (AMD EPYC).", "PBEsol forces on displaced atoms in VASP, 14 runs (23 atoms): 782 to 1,657 s each on 16 vCPUs (AMD EPYC, Intel Xeon).", "r²SCAN+rVV10 relaxation in VASP, 3 runs (12 to 23 atoms): 631 to 1,084 s each on 16 vCPUs (AMD EPYC, Intel Xeon).", "PBEsol permittivity and Born charges by perturbation theory in VASP, 3 runs (23 atoms): 988 to 1,629 s each on 16 vCPUs (AMD EPYC).", "r²SCAN+rVV10 forces on displaced atoms in VASP, 13 runs (23 atoms): 537 to 1,104 s each on 16 vCPUs (AMD EPYC, Intel Xeon).", "r²SCAN+rVV10 relaxation under constant forces in VASP, 2 runs (23 atoms): 1,168 to 1,277 s each on 16 vCPUs (AMD EPYC).", "r²SCAN+rVV10 levels on a fine mesh in VASP (23 atoms): 708 s on 16 vCPUs (AMD EPYC).", "PBEsol relaxation under constant forces in VASP, 2 runs (23 atoms): 187 to 332 s each on 16 vCPUs (AMD EPYC, Intel Xeon).", "PBEsol levels on a fine mesh in VASP, 3 runs (23 atoms): 201 to 293 s each on 16 vCPUs (AMD EPYC, Intel Xeon).", "LDA relaxation in VASP, 3 runs (12 to 23 atoms): 331 to 377 s each on 16 vCPUs (AMD EPYC).", "LDA forces on displaced atoms in VASP, 5 runs (23 atoms): 204 to 974 s each on 16 vCPUs (AMD EPYC, Intel Xeon).", "LDA permittivity and Born charges by perturbation theory in VASP (23 atoms): 1,103 s on 16 vCPUs (AMD EPYC).", "LDA relaxation under constant forces in VASP, 2 runs (23 atoms): 260 to 291 s each on 16 vCPUs (AMD EPYC).", "LDA levels on a fine mesh in VASP (23 atoms): 165 s on 16 vCPUs (Intel Xeon).", "HSE06 single point in VASP, 2 runs (23 atoms): 519 to 594 s each on 32 vCPUs (AMD EPYC, Intel Xeon).", "dielectric-dependent hybrid single point in VASP (23 atoms): 659 s on 32 vCPUs (AMD EPYC)."]}